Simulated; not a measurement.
{"conductor": "Ni (fcc)", "space_group": "Fm-3m (225)", "shape": "a free-standing (110) film", "atoms_in_the_bare_cut's_repeat": "Ni9", "nominal_thickness_nm_at_PBEsol's_lattice": 1.1, "series": ["The (110) films of Ni (fcc)", "Conductors' bare films of about 1.15 nm in thickness"], "about": "The ballistic conductance counts the channels that are open along the current, with the atoms at rest. It's the most that this perfect periodic structure could pass, with ideal contacts, and isn't a resistivity: a real line conducts far less once it's longer than a mean free path, and roughness can scatter its surface's states most.", "method": "Plane-wave PAW DFT in VASP, in PBEsol, r²SCAN and RPBE, at 450 eV, with the datasets Ni, about 15 Å of vacuum and no dipole correction. The structure is PBEsol's, and in r²SCAN and RPBE it's scaled evenly to that method's own bulk volume, without being relaxed again. The self-consistent run, which gives the work function, has a Gaussian smearing of 0.06 eV, and k-points that span 60 Å or more. In its fixed potential we took the bands and their slopes at 2223 k-points in PBEsol, on a mesh that is 3 times as fine near the Fermi level. Our own script then continued each level linearly across its cell of that mesh, found the chemical potential at 300 K, and averaged the number of open channels over the electrons' energies. The bulk's values are calculated likewise, along the same direction. The nominal thickness is that of a layer that holds the conductor's atoms at the bulk's mean volume for an atom. The excess energy is at 0 K, over as much of the bulk crystal as its atoms make. 1 fΩ m² is 10⁻¹⁵ Ω m², and one quantum is 77.5 µS.", "structure_found_by": "It's a flat cut through the crystal. It keeps PBEsol's bulk lattice along its plane, in the shortest repeat. PBEsol relaxed all its atoms, both as cut and from a shaken start with no symmetry. The shaken one ended no lower, to within 5 meV, so PBEsol then relaxed the other. Longer repeats and other packings weren't searched, so it needn't be the lowest form, and a real film might reconstruct or break up. PBEsol's relaxation has 0.1 eV of smearing, and k-points that span 40 Å or more. With those it also tried a start with parallel moments and one with mixed signs. As in the bulk, it was relaxed with moments, and the lowest state was kept. The other methods start from its moments. Each method's final run also started from larger moments, whose state is taken, with no further relaxation, if it's over 3 meV lower. Another magnetic order may be lower still.", "tests": "Our sums gave free electrons' exact conductance within 1% in one, two and three dimensions, but they can miscount at a node or a small gap, usually upwards, unless the mesh there is very fine. Several metals' bulk conductances are within about 1% of those that a second code, our DFT code, gave by another method, and CoSi's and CuAl2's within 3%. A finer mesh moved most tested bulks' by at most about 1%. In seven films, of Cu, Ru, Mo, NiAl, MoP, CoSi and NbAs, a cutoff of 600 eV, 5 Å more vacuum, denser k-points or a finer mesh for the bands moved r²SCAN's conductance by at most 1.1%, its excess energy by 0.4% and its work function by 0.03 eV (0.7%). ", "lab_check": "The conductance hasn't been checked against measurements. The work functions missed our check, on 24 clean faces of ten elements, in films of 1.5 nm or more, against Derry, Kern and Worth's recommended values (as arXiv:1902.07811 quotes them). On average r²SCAN's were 0.28 eV (5.9%) off, PBEsol's 0.20 eV (4.2%) and RPBE's 0.41 eV (8.7%), mostly too low, where our mark was 5%. Their changes between faces were 38 to 43% off, against a mark of 35%, though about 89% had the right sign.", "results": {"PBEsol": {"ballistic_conductance_along": {"[1-10]": {"in_quanta_of_2e2_over_h_per_nm_of_width": 22.7, "per_area_of_the_cross_section_per_fOhm_m2": 1.6, "the_bulk's_per_fOhm_m2": 1.9, "over_the_bulk's": 0.84, "quanta_with_the_chemical_potential_shifted_by_eV": {"-0.2": 19.8, "-0.1": 20.3, "+0.1": 24.2, "+0.2": 22.5}, "percent_in_the_up_spin": 35, "conductivity_over_the_bulk's_if_all_states_had_one_lifetime": 0.799}, "[001]": {"in_quanta_of_2e2_over_h_per_nm_of_width": 19.4, "per_area_of_the_cross_section_per_fOhm_m2": 1.36, "the_bulk's_per_fOhm_m2": 1.94, "over_the_bulk's": 0.703, "quanta_with_the_chemical_potential_shifted_by_eV": {"-0.2": 16.4, "-0.1": 17.8, "+0.1": 20.2, "+0.2": 17.9}, "percent_in_the_up_spin": 33, "conductivity_over_the_bulk's_if_all_states_had_one_lifetime": 0.637}}, "density_of_states_at_the_chemical_potential_per_eV_and_atom_of_the_conductor": 1.87, "the_bulk's_density_of_states": 1.67, "work_function_eV": 4.63, "excess_energy_eV_per_atom": 0.32, "excess_energy_per_nominal_surface_J_m2": 2.72, "moments_in_the_atoms'_spheres_muB": {"least": 0.61, "most": 0.74, "sum": 5.93}}, "r²SCAN": {"lengths_scaled_by": 1.0049, "ballistic_conductance_along": {"[1-10]": {"in_quanta_of_2e2_over_h_per_nm_of_width": 21.3, "per_area_of_the_cross_section_per_fOhm_m2": 1.49, "the_bulk's_per_fOhm_m2": 1.7, "over_the_bulk's": 0.88, "quanta_with_the_chemical_potential_shifted_by_eV": {"-0.2": 21.6, "-0.1": 22.2, "+0.1": 22.0, "+0.2": 22.3}, "percent_in_the_up_spin": 40, "conductivity_over_the_bulk's_if_all_states_had_one_lifetime": 0.917}, "[001]": {"in_quanta_of_2e2_over_h_per_nm_of_width": 18.2, "per_area_of_the_cross_section_per_fOhm_m2": 1.27, "the_bulk's_per_fOhm_m2": 1.68, "over_the_bulk's": 0.758, "quanta_with_the_chemical_potential_shifted_by_eV": {"-0.2": 17.8, "-0.1": 19.3, "+0.1": 18.3, "+0.2": 17.8}, "percent_in_the_up_spin": 37, "conductivity_over_the_bulk's_if_all_states_had_one_lifetime": 0.714}}, "density_of_states_at_the_chemical_potential_per_eV_and_atom_of_the_conductor": 1.01, "the_bulk's_density_of_states": 1.2, "work_function_eV": 4.28, "excess_energy_eV_per_atom": 0.297, "excess_energy_per_nominal_surface_J_m2": 2.5, "moments_in_the_atoms'_spheres_muB": {"least": 0.68, "most": 0.87, "sum": 6.81}}, "RPBE": {"lengths_scaled_by": 1.026, "ballistic_conductance_along": {"[1-10]": {"in_quanta_of_2e2_over_h_per_nm_of_width": 22.1, "per_area_of_the_cross_section_per_fOhm_m2": 1.52, "the_bulk's_per_fOhm_m2": 1.74, "over_the_bulk's": 0.871, "quanta_with_the_chemical_potential_shifted_by_eV": {"-0.2": 19.1, "-0.1": 20.1, "+0.1": 23.3, "+0.2": 21.3}, "percent_in_the_up_spin": 35, "conductivity_over_the_bulk's_if_all_states_had_one_lifetime": 0.852}, "[001]": {"in_quanta_of_2e2_over_h_per_nm_of_width": 19.2, "per_area_of_the_cross_section_per_fOhm_m2": 1.31, "the_bulk's_per_fOhm_m2": 1.76, "over_the_bulk's": 0.745, "quanta_with_the_chemical_potential_shifted_by_eV": {"-0.2": 15.0, "-0.1": 16.8, "+0.1": 19.7, "+0.2": 16.7}, "percent_in_the_up_spin": 33, "conductivity_over_the_bulk's_if_all_states_had_one_lifetime": 0.663}}, "density_of_states_at_the_chemical_potential_per_eV_and_atom_of_the_conductor": 1.93, "the_bulk's_density_of_states": 1.73, "work_function_eV": 4.3, "excess_energy_eV_per_atom": 0.249, "excess_energy_per_nominal_surface_J_m2": 2.01, "moments_in_the_atoms'_spheres_muB": {"least": 0.65, "most": 0.78, "sum": 6.27}}}, "agreement_on_the_conductance_per_area": {"[1-10]": {"range_across_methods_as_percent_of_their_mean": 7, "it_is": "below the bulk's in every method"}, "[001]": {"range_across_methods_as_percent_of_their_mean": 7, "it_is": "below the bulk's in every method"}}, "inside_the_film": {"about": "In PBEsol. The shares of the conductance along [1-10] weigh each state by its projections on the atoms' spheres, which favour d orbitals.", "layers": 9, "spacings_of_the_top_layers_in_the_bulk_and_here_A": [[1.224, 1.102], [1.224, 1.259], [1.224, 1.222]], "percent_of_the_conductance_by_layer_from_the_top": [["Ni", 11.8], ["Ni", 11.8], ["Ni", 9.5], ["Ni", 11.0], ["Ni", 11.8], ["Ni", 11.0], ["Ni", 9.5], ["Ni", 11.8], ["Ni", 11.8]]}, "structure_in_PBEsol": {"repeat_A": [[2.4478, 0.0, 0.0], [0.0, 3.4617, 0.0]], "currents'_directions": {"[1-10]": [1.0, 0.0, 0.0], "[001]": [0.0, 1.0, 0.0]}, "atoms_A": [["Ni", 0.0, 0.0, 7.596], ["Ni", 1.224, 1.731, 8.698], ["Ni", 0.0, 0.0, 9.957], ["Ni", 1.224, 1.731, 11.179], ["Ni", 0.0, 0.0, 12.4], ["Ni", 1.224, 1.731, 13.621], ["Ni", 0.0, 0.0, 14.843], ["Ni", 1.224, 1.731, 16.102], ["Ni", 0.0, 0.0, 17.204]], "their_moments_muB": [0.73, 0.63, 0.61, 0.62, 0.6, 0.62, 0.61, 0.63, 0.73]}, "run_times": ["PBEsol relaxation of a bulk crystal, in VASP, 2 runs (1 atoms): 11 to 24 s each on 16 vCPUs (AMD EPYC, Intel Xeon).", "PBEsol bands of a bulk crystal, in VASP (1 atoms): 44 s on 16 vCPUs (AMD EPYC).", "r²SCAN relaxation of a bulk crystal, in VASP, 2 runs (1 atoms): 54 to 55 s each on 16 vCPUs (AMD EPYC, Intel Xeon).", "r²SCAN bands of a bulk crystal, in VASP (1 atoms): 229 s on 16 vCPUs (AMD EPYC).", "RPBE relaxation of a bulk crystal, in VASP, 2 runs (1 atoms): 16 to 18 s each on 16 vCPUs (AMD EPYC, Intel Xeon).", "RPBE bands of a bulk crystal, in VASP (1 atoms): 101 s on 16 vCPUs (AMD EPYC).", "PBEsol relaxation of a film, in VASP, 3 runs (9 atoms): 210 to 734 s each on 16 vCPUs (AMD EPYC, Intel Xeon).", "PBEsol single point of a film, in VASP, 3 runs (9 atoms): 289 to 528 s each on 16 vCPUs (AMD EPYC, Intel Xeon).", "PBEsol bands of a film, in VASP (9 atoms): 6,004 s on 16 vCPUs (Intel Xeon).", "PBEsol single point of a bulk crystal, in VASP (1 atoms): 209 s on 16 vCPUs (AMD EPYC).", "r²SCAN bands of a film, in VASP (9 atoms): 8,671 s on 16 vCPUs (Intel Xeon).", "r²SCAN single point of a film, in VASP (9 atoms): 1,493 s on 16 vCPUs (AMD EPYC).", "r²SCAN single point of a bulk crystal, in VASP (1 atoms): 310 s on 16 vCPUs (AMD EPYC).", "RPBE bands of a film, in VASP (9 atoms): 5,474 s on 16 vCPUs (AMD EPYC).", "RPBE single point of a film, in VASP (9 atoms): 642 s on 16 vCPUs (AMD EPYC).", "RPBE single point of a bulk crystal, in VASP (1 atoms): 166 s on 16 vCPUs (AMD EPYC)."]}